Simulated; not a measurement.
{"formula": "KAuF4", "space_group": "I4/mcm", "property": "shifts of the vibrations at Γ with pressure", "method": {"name": "harmonic modes at Γ, from force constants by perturbation theory in r²SCAN, in cells with 2% less and more volume, with the shape and atoms relaxed", "program": "The DFT code, with our own scripts for the modes and their slopes", "known_error": "In our tests on 14 insulators without moments, half of 62 measured slopes, all under 10 cm⁻¹ per GPa, were met within 0.4, and nine in ten within 1.1."}, "notes": ["A Grüneisen parameter is −d ln ν/d ln V, and a slope is that times the frequency over the bulk modulus, both at zero pressure and 0 K.", "In our tests, two codes' Grüneisen parameters differed by up to 0.15 for lines above 170 cm⁻¹, and mostly by up to 0.4 for those from 90 to 150, and none under 90 was compared. For a line near 90 cm⁻¹ that pressure softens fast, they were −5.9 and −4.4.", "Polar modes are taken at their transverse frequencies.", "The values leave out spin–orbit coupling.", "The remaining notes are on the crystal's structure and ground state.", "In our tests on compounds of Rh, Ir, Pd, Pt or Au with oxygen or a halogen, the gap in r²SCAN was typically 30 to 50% narrower than HSE06's, which may itself be too wide.", "With spin–orbit coupling a gap in r²SCAN is usually too narrow, so it needn't be nearer the real one than the gap without."], "values": {"highest_mode_slope_cm-1_per_GPa": 4.7, "highest_mode_gruneisen_parameter": 0.22, "least_gruneisen_parameter_of_modes_from_50_cm-1": 0.0, "modes": [{"frequency_cm-1": 55, "symmetry": "B1u", "allowed_in": "neither Raman nor infrared", "gruneisen_parameter": 2.7, "slope_cm-1_per_GPa": 5.4, "kinetic_energy_and_motion": "Au 73%, F 27%; shifts AuF₄ groups"}, {"frequency_cm-1": 56, "symmetry": "Eg", "allowed_in": "Raman", "gruneisen_parameter": 0.0, "slope_cm-1_per_GPa": 0.1, "kinetic_energy_and_motion": "F 97%; turns AuF₄ groups"}, {"frequency_cm-1": 64, "symmetry": "Eu", "allowed_in": "infrared", "gruneisen_parameter": 2.5, "slope_cm-1_per_GPa": 5.8, "kinetic_energy_and_motion": "Au 73%, F 23%; shifts AuF₄ groups"}, {"frequency_cm-1": 98, "symmetry": "A2g", "allowed_in": "neither Raman nor infrared", "gruneisen_parameter": 0.1, "slope_cm-1_per_GPa": 0.3, "kinetic_energy_and_motion": "K 67%, F 33%"}, {"frequency_cm-1": 126, "symmetry": "B1g", "allowed_in": "Raman", "gruneisen_parameter": 2.6, "slope_cm-1_per_GPa": 12.1, "kinetic_energy_and_motion": "F 100%; turns AuF₄ groups"}, {"frequency_cm-1": 129, "symmetry": "Eu", "allowed_in": "infrared", "gruneisen_parameter": 2.1, "slope_cm-1_per_GPa": 10.0, "kinetic_energy_and_motion": "K 78%, Au 21%"}, {"frequency_cm-1": 134, "symmetry": "Eg", "allowed_in": "Raman", "gruneisen_parameter": 2.2, "slope_cm-1_per_GPa": 10.9, "kinetic_energy_and_motion": "F 78%, K 22%; turns AuF₄ groups"}, {"frequency_cm-1": 147, "symmetry": "A2u", "allowed_in": "infrared", "gruneisen_parameter": 2.8, "slope_cm-1_per_GPa": 14.8, "kinetic_energy_and_motion": "K 87%"}, {"frequency_cm-1": 155, "symmetry": "Eg", "allowed_in": "Raman", "gruneisen_parameter": 2.8, "slope_cm-1_per_GPa": 15.7, "kinetic_energy_and_motion": "K 75%, F 25%"}, {"frequency_cm-1": 180, "symmetry": "A2g", "allowed_in": "neither Raman nor infrared", "gruneisen_parameter": 3.24, "slope_cm-1_per_GPa": 21.4, "kinetic_energy_and_motion": "F 67%, K 33%; turns AuF₄ groups"}, {"frequency_cm-1": 205, "symmetry": "B2g", "allowed_in": "Raman", "gruneisen_parameter": 0.24, "slope_cm-1_per_GPa": 1.8, "kinetic_energy_and_motion": "F 100%; bends AuF₄ groups"}, {"frequency_cm-1": 213, "symmetry": "A1g", "allowed_in": "Raman", "gruneisen_parameter": 0.15, "slope_cm-1_per_GPa": 1.1, "kinetic_energy_and_motion": "F 100%; bends AuF₄ groups"}, {"frequency_cm-1": 219, "symmetry": "B2u", "allowed_in": "neither Raman nor infrared", "gruneisen_parameter": 0.85, "slope_cm-1_per_GPa": 6.8, "kinetic_energy_and_motion": "F 100%; bends AuF₄ groups"}, {"frequency_cm-1": 235, "symmetry": "A2u", "allowed_in": "infrared", "gruneisen_parameter": 0.0, "slope_cm-1_per_GPa": 0.0, "kinetic_energy_and_motion": "F 90%; bends AuF₄ groups"}, {"frequency_cm-1": 246, "symmetry": "A1u", "allowed_in": "neither Raman nor infrared", "gruneisen_parameter": 1.04, "slope_cm-1_per_GPa": 9.4, "kinetic_energy_and_motion": "F 100%; bends AuF₄ groups"}, {"frequency_cm-1": 246, "symmetry": "Eu", "allowed_in": "infrared", "gruneisen_parameter": 0.23, "slope_cm-1_per_GPa": 2.0, "kinetic_energy_and_motion": "F 87%; bends AuF₄ groups"}, {"frequency_cm-1": 248, "symmetry": "B1u", "allowed_in": "neither Raman nor infrared", "gruneisen_parameter": 0.12, "slope_cm-1_per_GPa": 1.1, "kinetic_energy_and_motion": "F 90%; bends AuF₄ groups"}, {"frequency_cm-1": 258, "symmetry": "Eu", "allowed_in": "infrared", "gruneisen_parameter": 0.78, "slope_cm-1_per_GPa": 7.4, "kinetic_energy_and_motion": "F 83%; bends AuF₄ groups"}, {"frequency_cm-1": 551, "symmetry": "Eg", "allowed_in": "Raman", "gruneisen_parameter": 0.22, "slope_cm-1_per_GPa": 4.5, "kinetic_energy_and_motion": "F 100%; stretches Au–F antisymmetrically"}, {"frequency_cm-1": 577, "symmetry": "B1u", "allowed_in": "neither Raman nor infrared", "gruneisen_parameter": 0.22, "slope_cm-1_per_GPa": 4.6, "kinetic_energy_and_motion": "F 83%, Au 17%; stretches Au–F antisymmetrically"}, {"frequency_cm-1": 577, "symmetry": "A1g", "allowed_in": "Raman", "gruneisen_parameter": 0.23, "slope_cm-1_per_GPa": 4.8, "kinetic_energy_and_motion": "F 100%; stretches Au–F symmetrically"}, {"frequency_cm-1": 580, "symmetry": "Eu", "allowed_in": "infrared", "gruneisen_parameter": 0.22, "slope_cm-1_per_GPa": 4.8, "kinetic_energy_and_motion": "F 83%, Au 17%; stretches Au–F antisymmetrically"}, {"frequency_cm-1": 581, "symmetry": "B2g", "allowed_in": "Raman", "gruneisen_parameter": 0.25, "slope_cm-1_per_GPa": 5.3, "kinetic_energy_and_motion": "F 100%; stretches Au–F symmetrically"}, {"frequency_cm-1": 585, "symmetry": "A2u", "allowed_in": "infrared", "gruneisen_parameter": 0.22, "slope_cm-1_per_GPa": 4.7, "kinetic_energy_and_motion": "F 82%, Au 18%; stretches Au–F antisymmetrically"}], "bulk_modulus_GPa": 27, "percent_change_of_axes_for_1_percent_of_volume": {"a": 0.44, "c": 0.12}}, "structure": {"cell": {"a": 5.983, "c": 11.408}, "sites": [["K", "4a", 0, 0, 0.25], ["Au", "4d", 0, 0.5, 0], ["F", "16l", 0.1631, 0.6631, 0.1187]], "relaxed_in": "r²SCAN", "starting_structure": "a measured one from the Crystallography Open Database"}, "ground_state": {"method": "r²SCAN", "program": "dft", "energy_above_hull_meV_per_atom": 0, "magnetic_order": "none"}, "notes_on_the_results": {"notes": ["A separate calculation of its harmonic spectrum, by frozen waves, found no imaginary mode at its own wavevectors."]}, "run_times": {"this_property": ["r²SCAN relaxation in a fixed cell, 5 runs (12 atoms, 200 k-points): from 7 s (1 step) to 10 s (4 steps) on 16 vCPUs (AMD EPYC), summing to 43 s.", "r²SCAN DFPT Γ-point phonons with their ground state, 3 runs (12 atoms, 75 k-points): 15 to 18 s each on 16 vCPUs (Intel Xeon), summing to 49 s.", "Together these used 25 vCPU-minutes."]}}